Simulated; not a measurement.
{"formula": "Ca2CrTiO6", "space_group": "P2_1/c", "property": "magnetic ordering temperature, exchange couplings and magnons", "method": {"name": "r²SCAN+U (U = 1 eV on Cr and 1.4 eV on Ti) fit to collinear orders' energies, with a classical Monte Carlo", "program": "The DFT code and UppASD 6.0.2", "known_error": "On oxides and fluorides with a U it was mostly too low, and came within a quarter of the measured ordering temperature for 7 of 9 in our first test but only 1 of 11 in a second, where it gave 0.1 to 2 times the measured one, and it was far too high for a ferromagnetic iodide."}, "notes": ["The couplings are from the energies of collinear orders, with the relaxed crystal held. 21 runs were made, in cells of up to 40 atoms. The k-meshes have 48 to 96 points.", "The Curie–Weiss temperature is much rougher than an ordering temperature, and can have the wrong sign where couplings compete.", "A coupling's neighbours are the number of such pairs that an atom of its first site has, on average.", "With the same couplings, quantum spins S would have mean-field and Curie–Weiss temperatures (S + 1)/S times as large as these classical ones.", "With a U the couplings and magnons may still be too strong. Classical spins order too low, which can hide that in the temperature.", "The remaining notes are on the crystal's structure and ground state.", "r²SCAN+U can choose the wrong magnetic order, or give one to a crystal that really has none."], "values": {"curie_temperature_K": 44, "mean_field_temperature_K": 65, "curie_weiss_temperature_K": 65, "model_keeps_the_order": true, "magnon_bandwidth_meV": 48, "spin_wave_stiffness_meV_Å2": 54, "exchange_stiffness_pJ_per_m": 0.4, "mean_spins_with_what_they_induce_μB": {"Cr": 2.0}, "chief_couplings": [{"pair": "Cr–Cr", "distance_Å": 5.34, "neighbours": 8, "J_meV": 2.98}, {"pair": "Cr–Cr", "distance_Å": 5.34, "neighbours": 2, "J_meV": -0.71}, {"pair": "Cr–Cr", "distance_Å": 5.42, "neighbours": 2, "J_meV": -1.67}, {"pair": "Cr–Cr", "distance_Å": 7.51, "neighbours": 2, "J_meV": -0.7}, {"pair": "Cr–Cr", "distance_Å": 7.6, "neighbours": 2, "J_meV": -0.48}]}, "structure": {"cell": {"a": 5.324, "b": 5.418, "c": 9.209, "beta": 125.38}, "sites": [["Ca", "4e", 0.2577, 0.0403, 0.7494], ["Cr", "2a", 0, 0, 0], ["Ti", "2d", 0.5, 0, 0.5], ["O", "4e", 0.1729, 0.0159, 0.2452], ["O", "4e", 0.2527, 0.7109, 0.0392], ["O", "4e", 0.3202, 0.2075, 0.0372]], "relaxed_in": "r²SCAN+U (U = 1 eV on Cr and 1.4 eV on Ti)", "starting_structure": "a calculated one from the Alexandria database"}, "ground_state": {"method": "r²SCAN+U", "program": "dft", "energy_above_hull_meV_per_atom": 23, "magnetic_order": "ferromagnetic"}, "notes_on_the_results": {"notes": ["They are fitted to E = −Σ J e·e over pairs of unit vectors, so a positive J favours parallel spins. There are 7 couplings, out to 9.2 Å, which take in those of longer bonds. Of the couplings, 1 is too small to tell from none, and taken as none. The fit has no separate term for one bond within that reach. The fit misses the energies by 0.23 meV per spin, where those energies span 24 meV per spin.", "All of one atom's couplings add up to: Cr +16.8 meV.", "In the model this order is stable against every small turn, so no spiral, canting or other order lies lower.", "The magnons are from linear spin-wave theory without anisotropy. Their stiffness is the geometric mean of three principal values that run from 25 to 130 meV Å².", "The remaining notes are on the crystal's structure and ground state.", "In our tests on oxides of tetravalent or pentavalent Cr, so narrow a gap in r²SCAN with a U was typically a quarter of HSE06's. So it may be several times too narrow, though the only one that we could set against measurement was too wide."]}, "run_times": {"this_property": ["r²SCAN+U single point, 21 runs (spin-polarised): from 14 s (20 atoms, 96 k-points) to 70 s (40 atoms, 50 k-points) on 16 vCPUs (AMD EPYC), summing to 15 min.", "UppASD, classical Heisenberg Monte Carlo temperature scan with the model's ground state and spin waves (2 spins and 16 couplings per cell, supercells of some thousands of spins): 17 s on 16 vCPUs (Intel Xeon).", "Together these used 4.0 vCPU-hours."]}}